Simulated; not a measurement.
{"formula": "Ca2CrTaO6", "space_group": "I4/m", "property": "Bader charges", "method": {"name": "r²SCAN+U (U = 1 eV on Cr), with Bader's analysis of the density", "program": "our DFT code", "known_error": "In our tests on over 100 crystals, our DFT code's and VASP's mean charges of an element differed by 0.01 e in the median, and by about 0.3 e at most, in perchlorates, where our DFT code's match a calculation with all the electrons."}, "notes": ["A Bader charge is not an oxidation state: in a salt it's usually smaller, and in an alloy it also counts how the atoms share the space.", "Our own script averages the atoms' charges, and gives any maximum of the density on a bond between two like atoms of a non-metal or metalloid to those atoms.", "The values leave out spin–orbit coupling.", "The remaining notes are on the crystal's structure and ground state.", "In our tests on oxides, the gap in r²SCAN with a U missed measured ones by 0.5 eV on average, and was about as often too wide as too narrow.", "r²SCAN+U can choose the wrong magnetic order, or give one to a crystal that really has none."], "caution": "The crystal's structure or ground state is in some doubt; see the notes after the results.", "values": {"mean_charges_e": {"Ca": 1.62, "Cr": 1.91, "Ta": 2.97, "O": -1.35}, "mean_basin_volumes_Å3": {"Ca": 11.8, "Cr": 7.4, "Ta": 8.7, "O": 12.6}}, "structure": {"cell": {"a": 5.425, "c": 7.851}, "sites": [["Ca", "4d", 0, 0.5, 0.25], ["Cr", "2a", 0, 0, 0], ["Ta", "2b", 0, 0, 0.5], ["O", "4e", 0, 0, 0.2496], ["O", "8h", 0.1885, 0.3118, 0]], "relaxed_in": "r²SCAN+U (U = 1 eV on Cr)", "starting_structure": "a calculated one from the Open Quantum Materials Database"}, "ground_state": {"method": "r²SCAN+U", "program": "our DFT code", "energy_above_hull_meV_per_atom": 27, "magnetic_order": "antiferromagnetic"}, "notes_on_the_results": {"notes": ["The remaining notes are on the crystal's structure and ground state.", "The crystal lies 27 meV per atom above another structure of this formula, one from the Materials Project in space group P2_1/c."]}, "run_times": {"this_property": ["Our DFT code, r²SCAN+U single point with Bader charges (20 atoms, 200 k-points, spin-polarised): 11 s on 16 vCPUs (AMD EPYC)."]}}